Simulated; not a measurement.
{"material": "amorphous SiO₂/largely crystalline HfO₂ with an oxide layer of 50% Nb and 50% P", "family": "dipole layers between amorphous silica and largely crystalline hafnia", "design": {"dopant": "P", "codopant": "Nb", "share": 50}, "added_cations_1e14_per_cm2": {"Nb": 3.63, "P": 3.63}, "method": "Learned potentials made this structure. NEP89 quenched the two films, and PET-MAD relaxed them, and then, with every mass set to 25 u, melted the middle of the stack at 5000 K, held it at 3200 K for 4.5 ps, cooled it to 1400 K in 9 ps and then to 100 K, and relaxed it. r²SCAN at 500 eV (PAW, Γ point, dipole correction) then relaxed it for up to 12 steps, towards 0.12 eV/Å. Atoms tagged 0 stayed where the potentials put them, and those tagged 2 moved as one body. The undoped stacks' and crystalline oxides' values were calculated beforehand in the DFT code, with the same PAW files. A threshold shift is the vacuum step of a blank, which is the same stack with a layer of HfO₂, less this stack's. In trials with P alone, no chain of bonds joined the silica to the hafnia in 3 of 16 cells. The shift of such a cell is that of two separate faces with the oxide between them, and not of a bonded gate stack.", "check_against_measurements": "This method missed its check: for six elements, differences between mean shifts were 0.32 V off, where 0.25 was allowed and predicting no change gives 0.44. That supports a large change's direction, and not its size. The other quantities are unchecked. No measured shift was compared for Nb. No measured shift was compared for P.", "limits": "There is no silicon channel, gate metal or fixed charge, and the layer was put at the interface by hand. The potentials have no explicit long-range electrostatics. PET-MAD's energies favour large dipoles more than r²SCAN's do, so it probably exaggerates differences between layers. The slab's free faces can set its gap. The melt's height is fixed by an assumed volume for each oxide, which the added thickness mostly repeats.", "note": "This is one small glass. Its step scatters from glass to glass by 0.6 to 1.2 V, depending on the layer, so only the mean of many is a prediction. A state's shares are as the DFT code divides it among the atoms, and another division would give other shares.", "zero_of_the_shifts": "The blank only adds HfO₂ to HfO₂, which should shift nothing, yet its vacuum step lies 0.26 ± 0.05 V from that of the stack with no layer, for an unknown cause. So the zero of these shifts is unsure by about that much, and those from the blank were mostly more negative than the measured ones.", "threshold_shift_of_all_cells_V": {"mean": -0.368, "standard_error": 0.099, "cells": 125, "mean_from_the_stack_with_no_layer": -0.098}, "r2SCAN": {"vacuum_step_hafnia_less_silica_eV": -1.127, "slab_gap_eV": 2.83, "highest_filled_state_shares": {"O": 0.94, "Si": 0.0, "Hf": 0.05, "P": 0.0, "Nb": 0.0}, "lowest_empty_state_shares": {"O": 0.32, "Si": 0.0, "Hf": 0.04, "P": 0.0, "Nb": 0.64}, "threshold_shift_V": 0.036, "largest_force_left_eV_per_angstrom": 0.094, "dopants": {"Nb": {"effective_coordination_number": 4.43, "oxygen_bond_angstrom": 1.912, "share_of_its_oxygens_on_Si": 0.12, "share_of_its_oxygens_on_Hf": 0.53}, "P": {"effective_coordination_number": 3.87, "oxygen_bond_angstrom": 1.539, "share_of_its_oxygens_on_Si": 0.0, "share_of_its_oxygens_on_Hf": 0.73}}, "Si_O_Si_bridges": 47, "oxygens_on_one_Si": 2, "O_O_bonds": 0}, "structure_from_the_learned_potentials": {"cell_angstrom": [10.5, 10.5, 30.0], "elements": "O O O Si O O Si Si O O O O O O Si O O Si Si O O O Si O O Si Si Si Si O O O Si Si O O O O O O O O O Si O Si O O O O O O Si Si Si O Si O Si O Si O O Si O Si Si O O O O O O O Hf Hf O O O Hf O O O Hf O Hf Hf O O O O Hf O Hf O O Hf O Hf O Hf O O Hf O Hf O O O O O O Hf O O O O Hf Hf Hf O O O O O Hf O Hf O O O Hf Hf Hf O O Hf O Hf O O O O O O O P O O Nb O O O O O O Nb O O P O O O P O O O P O O Nb Nb", "tags": "0101010001001100011110011111000000101000011100110011001110000000111100112121111221111222211111112111122221221222211122112221111212112112212211211111111111111111111111111111", "positions_angstrom": [[1.491, 1.993, 8.7], [2.109, 4.314, 10.092], [9.067, 2.102, 5.194], [4.859, 9.135, 11.414], [9.126, 8.83, 7.352], [2.653, 6.068, 12.076], [10.117, 4.784, 8.076], [3.852, 3.66, 6.363], [1.049, 8.034, 7.419], [5.093, 8.263, 10.082], [8.272, 7.332, 5.352], [5.706, 0.946, 7.921], [7.411, 2.185, 9.577], [0.311, 10.134, 8.922], [5.2, 6.271, 6.978], [8.322, 10.027, 5.157], [3.523, 3.583, 7.923], [0.702, 0.974, 9.709], [1.931, 4.61, 11.67], [0.382, 4.596, 12.063], [8.894, 9.027, 11.629], [2.605, 4.09, 5.451], [10.39, 8.672, 8.354], [1.71, 0.629, 10.948], [9.108, 6.377, 11.586], [8.439, 2.174, 10.835], [7.618, 9.98, 11.329], [9.537, 4.859, 11.207], [1.323, 4.971, 5.826], [8.034, 4.657, 5.548], [4.728, 7.453, 5.972], [4.507, 6.543, 8.425], [7.152, 0.854, 8.672], [3.943, 8.838, 6.268], [2.564, 7.684, 9.958], [4.949, 4.838, 6.274], [9.94, 4.767, 9.647], [9.481, 3.463, 7.372], [6.614, 1.457, 5.476], [8.233, 0.871, 7.453], [0.058, 4.29, 5.086], [7.351, 10.102, 9.705], [3.386, 1.225, 12.918], [3.907, 7.875, 9.06], [1.112, 4.947, 7.454], [1.286, 8.006, 5.806], [9.915, 1.74, 10.31], [3.592, 2.33, 10.312], [4.82, 10.1, 5.841], [6.773, 6.34, 7.239], [8.496, 3.655, 11.505], [10.038, 7.744, 9.609], [9.26, 3.594, 5.755], [5.319, 1.043, 6.331], [2.676, 3.062, 9.189], [3.607, 8.459, 12.264], [3.23, 1.107, 11.311], [9.29, 6.03, 7.437], [9.034, 8.709, 5.727], [0.013, 8.662, 5.078], [8.076, 6.075, 6.355], [2.578, 8.879, 5.418], [1.52, 6.485, 5.329], [8.101, 0.973, 5.83], [6.314, 9.346, 12.092], [2.385, 7.616, 11.569], [9.837, 7.79, 11.21], [0.83, 7.942, 11.884], [3.565, 8.89, 7.847], [4.25, 2.17, 5.935], [4.334, 0.038, 10.862], [7.93, 0.996, 11.85], [6.904, 5.383, 24.216], [10.04, 0.11, 16.692], [4.192, 5.62, 24.316], [4.664, 8.771, 20.607], [9.062, 7.746, 17.054], [5.722, 0.186, 20.867], [1.986, 5.624, 14.943], [4.309, 1.718, 24.355], [8.216, 0.269, 24.358], [2.979, 8.76, 19.492], [0.759, 10.234, 20.905], [9.179, 5.723, 20.6], [3.965, 0.653, 18.429], [6.974, 7.311, 23.529], [1.41, 3.576, 22.746], [5.27, 7.333, 24.748], [10.49, 3.501, 24.335], [0.05, 6.008, 19.048], [4.855, 6.67, 14.487], [9.394, 5.587, 17.507], [8.95, 4.149, 18.988], [0.592, 2.224, 16.62], [8.346, 1.111, 21.859], [2.588, 3.063, 16.336], [9.566, 9.091, 24.151], [2.603, 6.733, 21.339], [3.902, 5.281, 20.552], [5.166, 6.966, 20.469], [9.252, 10.164, 20.745], [8.033, 8.069, 24.922], [8.319, 6.194, 22.384], [9.182, 5.12, 23.909], [5.699, 1.967, 22.922], [7.03, 3.751, 19.227], [2.723, 2.127, 23.273], [4.902, 5.408, 22.501], [5.102, 3.395, 20.668], [2.338, 5.033, 23.752], [2.987, 0.01, 24.515], [8.491, 9.024, 22.44], [6.394, 3.889, 22.767], [2.23, 9.747, 17.078], [3.385, 9.408, 22.175], [2.458, 4.071, 21.128], [10.265, 6.78, 24.395], [4.182, 8.947, 23.985], [0.336, 8.773, 16.79], [1.923, 0.066, 19.254], [4.639, 3.668, 24.83], [5.5, 0.028, 24.475], [8.027, 3.308, 23.814], [5.435, 5.056, 18.74], [0.049, 7.261, 21.16], [7.38, 8.286, 18.2], [0.437, 4.18, 17.073], [9.394, 1.812, 23.692], [1.224, 1.614, 18.302], [0.214, 0.363, 24.302], [2.75, 5.715, 18.824], [2.358, 4.949, 17.002], [6.836, 0.128, 22.849], [1.468, 7.275, 19.737], [8.877, 2.124, 16.939], [2.885, 7.361, 24.211], [1.696, 0.231, 22.782], [6.25, 2.01, 18.805], [1.302, 6.838, 23.004], [5.807, 8.782, 22.582], [0.356, 1.86, 22.268], [10.41, 4.946, 22.216], [0.844, 8.807, 23.118], [7.92, 6.415, 18.973], [4.451, 4.914, 16.498], [4.527, 3.34, 14.45], [8.791, 0.71, 17.516], [9.885, 5.747, 15.222], [5.412, 8.965, 18.417], [4.168, 4.925, 13.524], [5.514, 8.907, 15.66], [4.129, 0.617, 15.698], [6.02, 6.769, 16.778], [7.532, 4.19, 21.122], [0.716, 7.928, 14.832], [9.137, 0.76, 19.018], [3.202, 1.893, 14.709], [0.984, 6.664, 16.859], [7.977, 8.969, 19.857], [0.715, 6.462, 15.26], [3.653, 7.673, 16.531], [5.358, 4.942, 12.324], [1.382, 1.476, 14.885], [5.714, 5.248, 17.24], [7.644, 10.251, 17.283], [3.051, 1.111, 20.664], [7.049, 4.539, 17.039], [4.941, 7.505, 15.737], [2.725, 3.75, 12.76], [0.51, 8.883, 18.766], [4.81, 1.585, 20.048], [4.117, 9.76, 17.101]]}, "structure_after_r2SCAN": {"cell_angstrom": [10.5, 10.5, 30.0], "elements": "O O O Si O O Si Si O O O O O O Si O O Si Si O O O Si O O Si Si Si Si O O O Si Si O O O O O O O O O Si O Si O O O O O O Si Si Si O Si O Si O Si O O Si O Si Si O O O O O O O Hf Hf O O O Hf O O O Hf O Hf Hf O O O O Hf O Hf O O Hf O Hf O Hf O O Hf O Hf O O O O O O Hf O O O O Hf Hf Hf O O O O O Hf O Hf O O O Hf Hf Hf O O Hf O Hf O O O O O O O P O O Nb O O O O O O Nb O O P O O O P O O O P O O Nb Nb", "tags": "0101010001001100011110011111000000101000011100110011001110000000111100112121111221111222211111112111122221221222211122112221111212112112212211211111111111111111111111111111", "positions_angstrom": [[1.491, 1.993, 8.7], [2.103, 4.308, 10.074], [9.067, 2.102, 5.194], [4.839, 9.136, 11.388], [9.126, 8.83, 7.352], [2.662, 6.091, 12.004], [10.117, 4.784, 8.076], [3.852, 3.66, 6.363], [1.049, 8.034, 7.419], [5.085, 8.214, 10.098], [8.272, 7.332, 5.352], [5.706, 0.946, 7.921], [7.426, 2.174, 9.588], [0.321, 10.123, 8.938], [5.2, 6.271, 6.978], [8.322, 10.027, 5.157], [3.523, 3.583, 7.923], [0.718, 0.969, 9.715], [1.96, 4.623, 11.653], [0.412, 4.597, 12.06], [8.851, 8.99, 11.62], [2.605, 4.09, 5.451], [10.39, 8.672, 8.354], [1.747, 0.641, 10.939], [9.097, 6.348, 11.578], [8.452, 2.151, 10.849], [7.595, 9.969, 11.328], [9.555, 4.836, 11.212], [1.323, 4.971, 5.826], [8.034, 4.657, 5.548], [4.728, 7.453, 5.972], [4.507, 6.543, 8.425], [7.152, 0.854, 8.672], [3.943, 8.838, 6.268], [2.539, 7.717, 9.928], [4.949, 4.838, 6.274], [9.944, 4.747, 9.647], [9.481, 3.463, 7.372], [6.614, 1.457, 5.476], [8.233, 0.871, 7.453], [0.058, 4.29, 5.086], [7.339, 10.097, 9.702], [3.543, 1.219, 12.834], [3.9, 7.87, 9.057], [1.112, 4.947, 7.454], [1.286, 8.006, 5.806], [9.928, 1.713, 10.331], [3.628, 2.339, 10.269], [4.82, 10.1, 5.841], [6.773, 6.34, 7.239], [8.528, 3.625, 11.529], [10.012, 7.732, 9.593], [9.26, 3.594, 5.755], [5.319, 1.043, 6.331], [2.674, 3.063, 9.179], [3.561, 8.507, 12.234], [3.284, 1.102, 11.248], [9.29, 6.03, 7.437], [9.034, 8.709, 5.727], [0.013, 8.662, 5.078], [8.076, 6.075, 6.355], [2.578, 8.879, 5.418], [1.52, 6.485, 5.329], [8.101, 0.973, 5.83], [6.279, 9.367, 12.09], [2.359, 7.636, 11.538], [9.807, 7.765, 11.191], [0.799, 7.935, 11.851], [3.565, 8.89, 7.847], [4.25, 2.17, 5.935], [4.342, 0.011, 10.738], [7.937, 0.974, 11.859], [7.22, 5.316, 24.066], [10.299, 0.1, 16.569], [4.508, 5.553, 24.166], [4.962, 8.722, 20.464], [9.351, 7.732, 16.92], [6.043, 0.12, 20.72], [2.238, 5.618, 14.795], [4.624, 1.651, 24.206], [8.532, 0.202, 24.208], [3.282, 8.728, 19.326], [1.084, 10.172, 20.752], [9.504, 5.635, 20.466], [4.287, 0.617, 18.276], [7.289, 7.244, 23.38], [1.725, 3.509, 22.597], [5.586, 7.266, 24.599], [10.805, 3.434, 24.186], [0.339, 5.991, 18.903], [5.118, 6.627, 14.314], [9.693, 5.569, 17.366], [9.265, 4.106, 18.834], [0.838, 2.198, 16.499], [8.68, 1.018, 21.712], [2.856, 3.044, 16.193], [9.882, 9.024, 24.002], [2.91, 6.691, 21.185], [4.209, 5.229, 20.399], [5.47, 6.923, 20.323], [9.571, 10.051, 20.598], [8.348, 8.002, 24.773], [8.635, 6.126, 22.235], [9.498, 5.053, 23.76], [6.015, 1.9, 22.773], [7.345, 3.717, 19.063], [3.038, 2.06, 23.124], [5.218, 5.34, 22.352], [5.411, 3.341, 20.522], [2.653, 4.966, 23.603], [3.302, -0.058, 24.366], [8.807, 8.957, 22.291], [6.71, 3.822, 22.618], [2.523, 9.678, 16.935], [3.693, 9.351, 22.026], [2.762, 4.033, 20.974], [10.581, 6.713, 24.246], [4.497, 8.88, 23.836], [0.607, 8.783, 16.638], [2.238, 0.038, 19.114], [4.955, 3.601, 24.681], [5.816, -0.039, 24.326], [8.343, 3.24, 23.664], [5.702, 4.995, 18.567], [0.347, 7.21, 21.024], [7.664, 8.218, 18.048], [0.727, 4.168, 16.931], [9.709, 1.745, 23.543], [1.511, 1.569, 18.147], [0.53, 0.296, 24.153], [3.03, 5.692, 18.672], [2.635, 4.953, 16.86], [7.152, 0.06, 22.7], [1.763, 7.25, 19.598], [9.113, 2.091, 16.841], [3.201, 7.294, 24.062], [2.011, 0.164, 22.632], [6.578, 1.96, 18.671], [1.617, 6.771, 22.854], [6.122, 8.715, 22.433], [0.674, 1.797, 22.126], [10.716, 4.866, 22.055], [1.159, 8.74, 22.969], [8.193, 6.342, 18.796], [4.722, 4.848, 16.327], [4.765, 3.298, 14.239], [9.049, 0.675, 17.407], [10.147, 5.737, 15.093], [5.695, 8.907, 18.273], [4.322, 4.886, 13.382], [5.76, 8.838, 15.52], [4.419, 0.578, 15.585], [6.296, 6.696, 16.6], [7.846, 4.128, 20.962], [0.965, 7.912, 14.689], [9.419, 0.693, 18.898], [3.45, 1.854, 14.641], [1.254, 6.653, 16.715], [8.262, 8.892, 19.706], [0.974, 6.453, 15.125], [3.918, 7.564, 16.395], [5.391, 4.937, 12.073], [1.638, 1.393, 14.809], [5.989, 5.177, 17.068], [7.916, 10.204, 17.159], [3.378, 1.067, 20.51], [7.311, 4.461, 16.862], [5.196, 7.432, 15.581], [2.799, 3.756, 12.699], [0.787, 8.854, 18.613], [5.14, 1.532, 19.908], [4.408, 9.704, 16.978]]}, "run_times": ["melt and quench of 2 cells with the learned potential PET-MAD, 64 runs (172 atoms): 2,159 to 6,848 s each on 4 vCPUs (AMD EPYC, Intel Xeon).", "r²SCAN relaxation, 127 runs (172 atoms): 137 to 785 s each on 16 vCPUs (AMD EPYC, Intel Xeon).", "HSE06 single point, 4 runs (172 atoms): 536 to 922 s each on 16 vCPUs (AMD EPYC, Intel Xeon)."]}